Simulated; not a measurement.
{"formula": "La3Ni3Ge", "space_group": "C2/m", "property": "orbital make-up of the electronic states", "method": {"name": "r²SCAN, with Löwdin's projections of the states", "program": "our DFT code", "known_error": "In our tests on 61 crystals, our DFT code and VASP agreed within 0.05 eV on a centre and 1 point on a share nine times in ten, but another choice of orbitals often changes a share by 10 to 60% of itself, and typically moves a centre by 0.1 eV, or by 0.3 for an early metal's d and 0.7 for a metal's p."}, "notes": ["Our DFT code projects the states on free atoms' orbitals, made orthogonal by Löwdin's method, and our own script averages over energy, so counts and shares are approximate.", "A shell's centre is the mean energy of the middle 80% of its filled states, over all its element's atoms, and its marks are the means around their 10% and 90% points. Its count includes its share of the bonds, so a formally empty shell has one too.", "Energies are from the Fermi level, and states are counted down to −12 eV, or −17 for La 5d, Ge 4s and Ge 4p. A shell may have gaps between its marks, so its centre is a mean and needn't be a level. Weight in a distant band can pull a mark far out, and the centre too.", "Densities of states are of both spins, and are converged to about 5%, except beside narrow peaks and in dips. Those at the Fermi level are averaged over about 0.1 eV, so beside a steep edge they take in its tail.", "The rest of the states lies in shells that aren't named, such as most elements' outer s, or in no orbital, as between the atoms. Most metals' empty p shells aren't projected on, so their neighbours' counts and shares take in part of that weight.", "The d shell of La is wide enough to take in part of the neighbours' states, so its weight in the filled states and at the Fermi level can be too high.", "The f shell of La is empty in the free atom, so its count is mixed in from other states, and its weight in the filled states and at the Fermi level depends much on the projection."], "values": {"filled_shells": {"La 5d": {"electrons_per_atom": 2.3, "centre_eV": -1.98, "lower_mark_eV": -4.8, "upper_mark_eV": -0.3}, "La 4f": {"electrons_per_atom": 0.2, "centre_eV": -1.53, "lower_mark_eV": -3.2, "upper_mark_eV": -0.2}, "Ni 3d": {"electrons_per_atom": 8.9, "centre_eV": -1.8, "lower_mark_eV": -2.6, "upper_mark_eV": -1.0}, "Ge 4s": {"electrons_per_atom": 1.4, "centre_eV": -8.78, "lower_mark_eV": -9.6, "upper_mark_eV": -5.3}, "Ge 4p": {"electrons_per_atom": 2.9, "centre_eV": -2.85, "lower_mark_eV": -4.7, "upper_mark_eV": -0.5}}, "states_at_the_fermi_level_per_eV_per_atom": 0.9, "mean_states_per_eV_per_atom_in_ranges_from_the_fermi_level": {"−1.5 to 0 eV": 1.28, "−0.3 to 0 eV": 0.81, "0 to 0.3 eV": 0.9, "0 to 1.5 eV": 0.98}, "shares_at_the_fermi_level_percent": {"La 5d": 47, "Ni 3d": 24, "Ge 4p": 11, "La 4f": 5, "Ge 4s": 1, "the rest": 13}, "states_at_the_fermi_level_per_eV_per_atom_of_its_element": {"La 5d": 0.98, "La 4f": 0.1, "Ni 3d": 0.5, "Ge 4s": 0.041, "Ge 4p": 0.66}}, "structure": {"cell": {"a": 10.949, "b": 4.115, "c": 14.542, "beta": 110.94}, "sites": [["La", "4i", 0.0267, 0, 0.3866], ["La", "4i", 0.0989, 0, 0.9225], ["La", "4i", 0.2417, 0, 0.2296], ["Ni", "4i", 0.3552, 0, 0.4609], ["Ni", "4i", 0.3981, 0, 0.9233], ["Ni", "4i", 0.4426, 0, 0.765], ["Ge", "4i", 0.2562, 0, 0.5993]], "relaxed_in": "r²SCAN", "starting_structure": "a calculated one from the Alexandria database"}, "ground_state": {"method": "r²SCAN", "program": "our DFT code", "energy_above_hull_meV_per_atom": 99, "magnetic_order": "none"}, "notes_on_the_results": {"notes": ["Within 1.5 eV of the Fermi level the density of states, per eV and atom and averaged over about 0.1 eV, is highest (2.88) at −1.40 eV. It stays above half of that from −2.63 to −1.12 eV, which reaches beyond those 1.5 eV. Within 1.5 eV of the Fermi level it is lowest (0.72) at −0.25 eV."]}, "run_times": {"this_property": ["Our DFT code, r²SCAN single point with density of states (14 atoms, 9×9×9 k-mesh, 17×17×17 k-mesh for the density of states): 3.5 min on 16 vCPUs (AMD EPYC)."]}}